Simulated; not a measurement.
{"formula": "CsRb2Pb2F7", "space_group": "C2/m", "property": "refractive index and optical absorption", "method": {"name": "r²SCAN by independent particles, moved to HSE06's gap, without excitons, local fields, phonons or spin–orbit coupling", "program": "dft", "known_error": "In our tests on 54 crystals with direct gaps over 1.2 eV, it missed the refractive index measured below the gap by 3% on average, while Abbe numbers were about a quarter too high, and absorption near the edge was often only half the measured."}, "notes": ["If p, d or f levels of Pb form a band edge, spin–orbit coupling mixes them, which can shrink the spread between polarisations.", "The onsets share the error of HSE06's gap. In our tests on ten halides of Tl or Pb, HSE06 without spin–orbit coupling missed the measured gap by 0.3 eV on average, either way.", "In our tests on five halides of Tl or Pb, HSE06's gap with the coupling was 0.4 to 1.0 eV narrower than the measured one.", "Coordinates of k are in the reciprocal axes of the conventional cell.", "The remaining notes are on the crystal's structure and ground state.", "Without spin–orbit coupling, the gap in r²SCAN of a halide of Tl or Pb is typically about 10% too narrow.", "With spin–orbit coupling a gap in r²SCAN is usually too narrow, so it needn't be nearer the real one than the gap without."], "caution": "Some of these results are doubtful; see the notes after them.", "structure": {"cell": {"a": 6.64, "b": 6.993, "c": 12.187, "beta": 104.79}, "sites": [["Cs", "2a", 0, 0, 0], ["Rb", "4i", 0.1518, 0, 0.3694], ["Pb", "4i", 0.4172, 0, 0.7935], ["F", "2b", 0, 0.5, 0], ["F", "4i", 0.2577, 0, 0.5959], ["F", "8j", 0.1555, 0.2153, 0.8002]], "relaxed_in": "r²SCAN", "starting_structure": "a calculated one from the Alexandria database"}, "values": {"refractive_index_at_long_wavelengths": 1.61, "electronic_permittivity": 2.6, "refractive_index_at_589_nm": 1.64, "birefringence_at_long_wavelengths": 0.007, "birefringence_at_589_nm": 0.006, "abbe_number": 30, "onset_of_direct_absorption_at_1_per_μm_eV": 4.74, "onset_above_band_gap_eV": 0.18, "onset_of_direct_absorption_at_10_per_μm_eV": 5.17, "direct_absorption_at_589_nm_per_μm": 0, "efficiency_of_an_ideal_solar_cell_0.5_μm_thick_by_direct_absorption_percent": 0.0}, "ground_state": {"method": "r²SCAN", "program": "dft", "energy_above_hull_meV_per_atom": 36, "magnetic_order": "none"}, "notes_on_the_results": {"notes": ["Every transition is moved up by 0.67 eV, which makes the least direct gap 4.73 eV, as in HSE06. The band gap in HSE06 is 4.56 eV, and without phonons nothing is absorbed between the two.", "The transition across r²SCAN's least direct gap, at the zone-boundary point k = (0, 1, 0), is allowed: its Kane energy 2|p|²/m is 2.20 eV, as a mean over polarisations. Another strong transition lies only 0.10 eV higher, and isn't counted.", "Some polarisation reaches 1 per μm at 4.73 eV, and at 5.14 eV all of them do, a spread of 0.41 eV. The first polarisation lies at 26° from a and the last at 41° from c, 89° apart.", "Up to 12 eV, the mean ε₂, smoothed by 0.1 eV, has peaks of 3.4 at 6.2 eV and 2.1 at 8.3 eV.", "Spin–orbit coupling, which is left out, narrows the least direct gap by 0.88 eV, and may move the onsets by as much."]}, "run_times": {"this_property": ["HSE06 single point with band energies (12 atoms, 30 k-points, bands at 5 k-points): 15 s on 16 vCPUs (Intel Xeon).", "r²SCAN single point with independent-particle optics (12 atoms, 75 k-points, 104 bands, k·p interpolation between the k-points): 55 s on 4 vCPUs (Intel Xeon).", "r²SCAN single point with independent-particle optics (12 atoms, 75 k-points, 1 k-point for the optics, 27 empty bands): 26 s on 4 vCPUs (Intel Xeon).", "Together these used 9.4 vCPU-minutes."]}}